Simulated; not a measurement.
{"formula": "AgGa2", "space_group": "P-3m1", "property": "orbital make-up of the electronic states", "method": {"name": "r²SCAN, with Löwdin's projections of the states", "program": "our DFT code", "known_error": "In our tests on 61 crystals, our DFT code and VASP agreed within 0.05 eV on a centre and 1 point on a share nine times in ten, but another choice of orbitals often changes a share by 10 to 60% of itself, and typically moves a centre by 0.1 eV, or by 0.3 for an early metal's d and 0.7 for a metal's p."}, "notes": ["Our DFT code projects the states on free atoms' orbitals, made orthogonal by Löwdin's method, and our own script averages over energy, so counts and shares are approximate.", "A shell's centre is the mean energy of the middle 80% of its filled states, over all its element's atoms, and its marks are the means around their 10% and 90% points. Its count includes its share of the bonds, so a formally empty shell has one too.", "Energies are from the Fermi level, and states are counted down to −12 eV, or −17 for Ga 4s and Ga 4p. A shell may have gaps between its marks, so its centre is a mean and needn't be a level. Weight in a distant band can pull a mark far out, and the centre too.", "Densities of states are of both spins, and are converged to about 5%, except beside narrow peaks and in dips. Those at the Fermi level are averaged over about 0.1 eV, so beside a steep edge they take in its tail.", "The rest of the states lies in shells that aren't named, such as most elements' outer s, or in no orbital, as between the atoms. Most metals' empty p shells aren't projected on, so their neighbours' counts and shares take in part of that weight."], "values": {"filled_shells": {"Ag 4d": {"electrons_per_atom": 9.7, "centre_eV": -5.41, "lower_mark_eV": -6.6, "upper_mark_eV": -4.2}, "Ga 4s": {"electrons_per_atom": 1.2, "centre_eV": -5.82, "lower_mark_eV": -10.1, "upper_mark_eV": -1.4}, "Ga 4p": {"electrons_per_atom": 2.0, "centre_eV": -4.13, "lower_mark_eV": -8.9, "upper_mark_eV": -0.7}}, "states_at_the_fermi_level_per_eV_per_atom": 0.26, "mean_states_per_eV_per_atom_in_ranges_from_the_fermi_level": {"−1.5 to 0 eV": 0.32, "−0.3 to 0 eV": 0.27, "0 to 0.3 eV": 0.26, "0 to 1.5 eV": 0.3}, "shares_at_the_fermi_level_percent": {"Ga 4p": 65, "Ga 4s": 20, "Ag 4d": 6, "the rest": 9}, "states_at_the_fermi_level_per_eV_per_atom_of_its_element": {"Ag 4d": 0.047, "Ga 4s": 0.076, "Ga 4p": 0.25}}, "structure": {"cell": {"a": 3.064, "c": 6.335}, "sites": [["Ag", "1a", 0, 0, 0], ["Ga", "2d", "1/3", "2/3", 0.3342]], "relaxed_in": "r²SCAN", "starting_structure": "a calculated one from the Alexandria database"}, "ground_state": {"method": "r²SCAN", "program": "our DFT code", "energy_above_hull_meV_per_atom": 53, "magnetic_order": "none"}, "notes_on_the_results": {"notes": ["Within 1.5 eV of the Fermi level the density of states, per eV and atom and averaged over about 0.1 eV, is highest (0.36) at −0.70 eV. Within 1.5 eV of the Fermi level it is lowest (0.25) at +0.05 eV.", "The remaining notes are on the crystal's structure and ground state.", "The crystal's relaxation began in space group C2/m with 3 atoms in the primitive cell, and ended within 0.03 Å of the higher symmetry of space group P-3m1."]}, "run_times": {"this_property": ["Our DFT code, r²SCAN single point with density of states (3 atoms, 1,014 k-points, 6,875-point k-mesh for the density of states): 12 s on 16 vCPUs (AMD EPYC)."]}}